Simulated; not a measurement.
{"formula": "FeNi7Pd2", "space_group": "P2/m", "property": "magnetic ground state among collinear orders", "method": {"name": "r²SCAN", "program": "dft", "known_error": "On metals of V to Ni other than oxides and halides in our tests, it told rightly whether a magnet has a net moment or is an antiferromagnet in 82 of 96, made strong magnets' net moments 14% too large on average, and gave moments to 13 of 22 that have no magnetic order. Its competing phases and elements may have used any of our builds. Put on one zero, their energies agreed within 0.13 meV per atom in nine of ten, but about one magnetic run in fifty ended in another state."}, "notes": ["The moments are spins alone, and a site's is that within a sphere whose radius is about 0.4 of its atom's shortest bond.", "A label such as Ni1 counts that element's sites, in the structure's order.", "Moments that are too large can reverse the polarisation's sign, as they do in iron.", "r²SCAN puts the magnetic metals Cr, Fe and Co too low in energy beside many of their compounds, so one that has been made can seem unstable, most of all where that element is among its competing phases.", "In our tests r²SCAN made most magnetic metals' net moments too large, a few by over half. A weak moment can be several times too large, and even a large one may not be real."], "caution": "Some of these results are doubtful; see the notes after them.", "values": {"magnetic_order": "ferromagnetic", "kind_of_order_is_decided_in_this_method": true, "net_moment_μB_per_formula_unit": 8.75, "magnetisation_T": 0.87, "site_moments_μB": {"Fe": 3.17, "Ni1": 0.83, "Ni2": 0.77, "Ni3": 0.86, "Ni4": 0.82, "Pd": 0.22}, "spin_polarisation_at_fermi_level_percent": -70, "list_of_orders": [{"order": "parallel spins", "energy_meV_per_magnetic_atom": 0}, {"order": "spins opposed in none of the Fe–Fe pairs at 2.65 Å, none at 6.52 Å and half at 6.78 Å", "energy_meV_per_magnetic_atom": 9.5}, {"order": "spins opposed in none of the Fe–Fe pairs at 2.65 Å, none at 6.52 Å and all at 6.78 Å", "energy_meV_per_magnetic_atom": 21}, {"order": "spins opposed in none of the Fe–Fe pairs at 2.65 Å, all at 6.52 Å and all at 6.78 Å", "energy_meV_per_magnetic_atom": 31}, {"order": "spins opposed in all of the Fe–Fe pairs at 2.65 Å, none at 6.52 Å and none at 6.78 Å", "energy_meV_per_magnetic_atom": 94}]}, "structure": {"cell": {"a": 6.516, "b": 2.645, "c": 6.783, "beta": 92.82}, "sites": [["Fe", "1a", 0, 0, 0], ["Ni", "1h", 0.5, 0.5, 0.5], ["Ni", "2m", 0.4406, 0, 0.2111], ["Ni", "2n", 0.147, 0.5, 0.2818], ["Ni", "2n", 0.3008, 0.5, 0.944], ["Pd", "2m", 0.1811, 0, 0.6234]], "relaxed_in": "r²SCAN", "starting_structure": "a calculated one from the Alexandria database"}, "ground_state": {"method": "r²SCAN", "program": "dft", "energy_above_hull_meV_per_atom": 100}, "notes_on_the_results": {"notes": ["By their coarse meshes of k-points, the list's energies can be several meV off.", "The polarisation is averaged over about 0.1 eV, and is negative since it favours the minority spin.", "Started from a learned potential's guess instead, DFT relaxes the crystal into another form, with space group P2/m and 11.66 Å³ per atom, which is 25 meV per atom lower, and which the energy above the hull doesn't count. That form is ferromagnetic, with moments of up to 3.13 μB within atomic spheres.", "This is the lowest state found from 13 collinear starts. The list's distances and energies, per Fe or Ni atom, are from rougher runs with fewer k-points, on the structure relaxed from parallel spins. With the two compared states relaxed and with the full k-points, the best other state of short period (spins opposed in none of the pairs at 2.65 Å, none at 6.52 Å and all at 6.78 Å) lies 19.8 meV per Fe or Ni atom higher. An order that turns over less often, as with two layers up and two down, or unevenly, as with one spin in four, lies closer to parallel spins, at +10.0 meV per Fe or Ni atom with the full k-points, but isn't counted as the best other state. The list leaves out further states, from +36 up."]}}